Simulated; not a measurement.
{"formula": "CuZn2MnS4", "space_group": "I-42m", "property": "electric field gradients and quadrupole couplings", "method": {"name": "r²SCAN", "program": "dft", "known_error": "In our tests on 74 crystals, none a known magnet or with a U, 83 quadrupole couplings lay typically 10% from the measured ones, but small ones can be far off, and in four salts with nearly degenerate d orbitals Fe's Mössbauer splittings were mostly 1.6 to 3 times too large."}, "notes": ["The gradients are for atoms at rest. Vzz is the tensor's principal value of largest size. A coupling is the size of eQVzz/h, for the isotope's tabulated quadrupole moment Q (Stone, IAEA, INDC(NDS)-0833, 2021).", "The gradients are those of the magnetic state, whose order, uneven filling of the orbitals or slight distortion can give a site a gradient or an asymmetry that the structure's symmetry forbids. Where it makes a site's atoms differ, the largest is given. An NQR line leaves out the hyperfine field of that order, which would split it.", "The remaining notes are on the crystal's structure and ground state.", "Without a U, r²SCAN can turn an insulating sulfide or selenide with moments into a metal, as r²SCAN did GaV₄S₈ in our tests, though most such metals had no gap in HSE06 either.", "r²SCAN can give a metal moments that are too large, or that the real one lacks, and can choose the wrong order."], "caution": "Some of these results are doubtful; see the notes after them.", "values": {"sites": {"Cu": {"Vzz_1e21_V_per_m2": 2.05, "asymmetry": 0.0, "Vzz_axis": "along c", "isotope": "63Cu", "quadrupole_coupling_size_MHz": 10.9, "highest_NQR_line_MHz": 5.44}, "Zn": {"Vzz_1e21_V_per_m2": -0.46, "asymmetry": 0.0, "isotope": "67Zn", "quadrupole_coupling_size_MHz": 1.35, "highest_NQR_line_MHz": 0.406}, "Mn": {"Vzz_1e21_V_per_m2": -0.4, "asymmetry": 0.0, "isotope": "55Mn", "quadrupole_coupling_size_MHz": 3.18, "highest_NQR_line_MHz": 0.953}, "S": {"Vzz_1e21_V_per_m2": -0.99, "asymmetry": 0.28, "isotope": "33S", "quadrupole_coupling_size_MHz": 1.66, "highest_NQR_line_MHz": 0.843}}}, "structure": {"cell": {"a": 5.304, "c": 10.976}, "sites": [["Cu", "2a", 0, 0, 0], ["Zn", "4d", 0, 0.5, 0.25], ["Mn", "2b", 0, 0, 0.5], ["S", "8i", 0.2446, 0.2446, 0.1245]], "relaxed_in": "r²SCAN", "starting_structure": "a calculated one from the Alexandria database"}, "ground_state": {"method": "r²SCAN", "program": "dft", "energy_above_hull_meV_per_atom": 37, "magnetic_order": "ferromagnetic"}, "notes_on_the_results": {"notes": ["By Löwdin's projections, Cu's d orbitals hold 9.66 electrons, and dxy + dx²−y² − (dxz + dyz)/2 − dz² is +0.08, with z along the axis of Vzz. These counts move charge from anions to cations, so they compare only between sites with like neighbours, and to about 0.03 electron. A positive imbalance makes Vzz more positive, but uneven p orbitals, which aren't counted, often outweigh it.", "At Zn, Mn and S, a coarser mesh of k-points may change the gradient by up to a quarter, or by 0.04 × 10²¹ V/m² where it is small.", "The remaining notes are on the crystal's structure and ground state.", "The Mn ions lie on a symmetry axis and, by a rough count from the net moment, may have their d level partly filled. Uniform strains that split it led to no clearly lower state, but no run started from a Jahn–Teller distortion that alternates from ion to ion. So r²SCAN could have missed a gap that needs such a distortion, or an order of the orbitals or charges."]}, "run_times": {"this_property": ["r²SCAN single point with electric field gradients, 2 runs (8 atoms, spin-polarised): 38 s (1,152 k-points) and 78 s (3,200 k-points) on 16 vCPUs (AMD EPYC).", "r²SCAN single point (8 atoms, 600 k-points, spin-polarised): 82 s on 4 vCPUs (AMD EPYC).", "Together these used 36 vCPU-minutes."]}}